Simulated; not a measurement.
{"formula": "Sr2Si", "space_group": "Pnma", "property": "relaxed structure and formation energy", "method": {"name": "r²SCAN", "program": "dft", "known_error": "On alloys and other crystals with few anions or none in our tests, it missed measured formation enthalpies by 0.05 eV per atom and volumes by 1.5% on average."}, "notes": ["A learned potential took the relaxation's first steps, and DFT finished it. No distortion of lower symmetry was looked for, except any that an order of spins or orbitals brings, so the crystal may be unstable against one.", "The hull is built from a list of measured and predicted phases of these elements, in the same method. Most of those were relaxed by a learned potential and then loosely by DFT, which in a few left the potential's cell as it was.", "A label such as Sr1 counts that element's sites, in the structure's order.", "The formation energy is relative to fcc Sr (ferromagnetic in r²SCAN, unlike the real metal; the moments lower it by about 8 meV per atom) and diamond Si."], "caution": "Some of these results are doubtful; see the notes after them.", "values": {"formation_energy_eV_per_atom": -0.463, "energy_above_hull_meV_per_atom": 0, "cohesive_energy_eV_per_atom": 3.22, "band_gap_eV": 0.62, "gap_is_direct": true, "least_direct_gap_eV": 0.62, "density_g_per_cm3": 3.37, "volume_Å3_per_atom": 33.37, "magnetic_order": "none", "dimensions_of_bonding": 3, "is_polar": false, "nearest_neighbours_Å": {"Sr–Si": 3.18}, "neighbours": {"Sr1": "5 Si (1 at 3.26, 2 at 3.45 and 2 at 3.84 Å) and 6 Sr at 3.76 to 4.03 Å", "Sr2": "4 Si (1 at 3.18, 2 at 3.19 and 1 at 3.24 Å) and 8 Sr at 3.76 to 4.03 Å", "Si": "9 Sr at 3.18 to 3.84 Å"}, "lowest_mixture_of_other_formulas": [{"formula": "Sr5Si3", "space_group": "I4/mcm", "share_of_atoms": 0.889, "formation_energy_eV_per_atom": -0.482, "structure_is_from": "the Materials Project"}, {"formula": "Sr", "share_of_atoms": 0.111}], "energy_above_that_mixture_meV_per_atom": -35}, "measured": ["Measured at an unlisted temperature: a = 8.130 Å, b = 5.160 Å and c = 9.540 Å (Bruzzone and Franceschi, Journal of the Less-Common Metals 57, 201, 1978; COD 1520913). The relaxed volume is 0.1% larger. In the measured cell, the relaxed fractional coordinates put every atom within 0.03 Å of its measured place.", "Measured: formation enthalpy -119.1 kJ/mol (powder, 298 K, Knudsen effusion mass spectrometry and weight loss).", "Measured: formation enthalpy -119.1 kJ/mol, or -0.4115 eV/atom (powder, 298 K, Knudsen effusion mass spectrometry and weight loss).", "Measured: volume 33.35 Å³/atom (diffraction)."], "structure": {"cell": {"a": 8.126, "b": 5.142, "c": 9.584}, "sites": [["Sr", "4c", 0.0178, 0.25, 0.1736], ["Sr", "4c", 0.1505, 0.25, 0.5787], ["Si", "4c", 0.2529, 0.25, 0.8986]], "relaxed_in": "r²SCAN", "before_relaxation": {"source": "a measured one from the Crystallography Open Database", "space_group": "Pnma", "cell": {"a": 8.13, "b": 5.16, "c": 9.54}, "sites": [["Sr", "4c", 0.019, 0.25, 0.175], ["Sr", "4c", 0.153, 0.25, 0.577], ["Si", "4c", 0.254, 0.25, 0.897]]}}, "notes_on_the_results": {"notes": ["With a gap as narrow as this crystal's, r²SCAN can put the wrong valley lowest, as it does in Ge.", "Another structure of this formula, one built by analogy with a form of Ca₂Si, in space group Fm-3m, lies 6 meV per atom above the crystal.", "The relaxed crystal is itself among the listed phases, one from the Materials Project, and the Materials Project or the COD lists a sample in its space group.", "No moments survive from a start with parallel spins.", "The band gap is direct, at Γ.", "At its size, the gap in r²SCAN is typically 20 to 40% too narrow, by our tests, and can be under half the real one."]}, "run_times": {"relaxation_and_ground_state": ["r²SCAN single point, 2 runs (12 atoms): 8 s (108 k-points) and 14 s (24 k-points, spin-polarised) on 4 vCPUs (AMD EPYC).", "r²SCAN relaxation (12 atoms, 54 k-points, 5 steps): 9 s on 16 vCPUs (AMD EPYC).", "r²SCAN single point with band energies (12 atoms, 60 k-points, bands at 87 k-points): 9 s on 16 vCPUs (AMD EPYC).", "r²SCAN single point with band energies (12 atoms, 60 k-points, bands at 4 k-points): 16 s on 4 vCPUs (AMD EPYC).", "Together these used 7.3 vCPU-minutes."]}}